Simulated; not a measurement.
{"material": "amorphous B₂O₃ on GaN", "family": "amorphous insulators on GaN and silicon carbide", "design": {"channel": "GaN", "host": "B", "guest": null, "share": 0.2, "nitrogen": 0}, "what": "one periodic stack of amorphous B₂O₃ and GaN(0001), with two interfaces", "formula": "Ga120B56H18N120O93", "method": "Quenched from the melt with the learned potential PET-MAD, and partly relaxed in r²SCAN with the channel's inner planes held. The barriers use this stack's line-up, HSE06 edges for the channel, and dielectric-dependent PBE0 edges for the vibrating glass. The channel is two mirrored halves, whose backs are capped with hydrogen and face each other across a gap.", "check_against_measurements": {"summary": "Barriers for holes were compared with 18 photoemission values from three groups, mostly of simple oxides on GaN. A change of insulator within one group's values was 0.63 eV off, against 1.03 eV for predicting no change, but among the metal oxides alone it was hardly better than predicting no change. Barriers for electrons failed the same check (1.6 eV off, no better than no change), and oxynitrides, the interface's own dipole and the other properties are unchecked.", "properties": {"barrier for holes": {"bar": "missed, with an error in a change of 0.63 eV, where 0.5 was allowed and predicting no change gives 1.03", "least_change_taken_as_resolved": "0.65 eV"}}, "failed": {"barrier for electrons": "an error in a change of 1.63 eV, against a bar of 0.50 and 1.60 for predicting no change"}}, "known_limit": "Against 12 measured cases on GaN and SiC, ten of this method's conduction edges were within about 0.8 eV, as often high as low. MgO's was about 3 eV too low, and that of an oxide of Al and Ti 1.5 eV too high. So a change in the barrier for electrons between insulators was no better than predicting none.", "caveats": ["By our own rule, a cell is partly crystallised if its cations' strongest Bragg peak is over half a perfect crystal's. Glassy ones have 0.15 to 0.4 of it, and some lie between.", "The hybrid's gaps of these glasses can miss those of real films by about 2 eV either way. Silica's is 9.9 eV against a measured 8.9 (Afanas'ev and Stesmans, 2000), and MgO's barriers on GaN are 2.3 eV for holes and 0.1 for electrons, against a measured 1.2 and 2.8 (Supardan and colleagues, 2019)."], "quench_ps": 14.1, "partly_crystallised": false, "strongest_bragg_peak_of_the_cations": 0.225, "barriers_ev": {"electrons": 4.798, "holes": 2.431}, "r2scan_gap_at_one_k_point_ev": 1.965, "largest_force_left_ev_angstrom": 0.129, "structure_from_learned_potential": {"lattice_angstrom": [[9.567, 5.524, 0.0], [-9.567, 5.524, 0.0], [0.0, 0.0, 48.395]], "sites_fractional": [["Ga", 0.9918, 0.4976, 0.5815], ["Ga", 0.1604, 0.8336, 0.5807], ["Ga", 0.9966, 0.9945, 0.5786], ["Ga", 0.1641, 0.3342, 0.5771], ["Ga", 0.3323, 0.667, 0.5776], ["Ga", 0.3346, 0.1787, 0.5793], ["Ga", 0.4888, 0.4842, 0.5789], ["Ga", 0.6674, 0.835, 0.5787], ["Ga", 0.4997, 0.0009, 0.58], ["Ga", 0.6773, 0.3328, 0.5787], ["Ga", 0.8328, 0.6687, 0.5799], ["Ga", 0.8312, 0.161, 0.5804], ["N", 0.1621, 0.6651, 0.5674], ["N", 0.3315, 0.0051, 0.5688], ["N", 0.1633, 0.1666, 0.5666], ["N", 0.3327, 0.4992, 0.5651], ["N", 0.4987, 0.8327, 0.5664], ["N", 0.5099, 0.3312, 0.5658], ["N", 0.6571, 0.6594, 0.5687], ["N", 0.8323, 0.997, 0.5652], ["N", 0.6676, 0.1626, 0.566], ["N", 0.8357, 0.5056, 0.5657], ["N", 0.9974, 0.8314, 0.564], ["N", 0.9957, 0.334, 0.5675], ["Ga", 0.1647, 0.6664, 0.5266], ["Ga", 0.3326, 0.0001, 0.527], ["Ga", 0.1656, 0.1656, 0.5258], ["Ga", 0.3338, 0.5003, 0.5252], ["Ga", 0.5002, 0.8336, 0.5259], ["Ga", 0.5019, 0.333, 0.5255], ["Ga", 0.6662, 0.6659, 0.5267], ["Ga", 0.8337, 0.9999, 0.5256], ["Ga", 0.667, 0.1658, 0.5261], ["Ga", 0.8346, 0.5017, 0.5259], ["Ga", 0.9998, 0.8329, 0.5253], ["Ga", 0.9985, 0.3337, 0.5264], ["N", 0.0, 0.5, 0.5129], ["N", 0.1667, 0.8333, 0.5129], ["N", 0.0, 0.0, 0.5129], ["N", 0.1667, 0.3333, 0.5129], ["N", 0.3333, 0.6667, 0.5129], ["N", 0.3333, 0.1667, 0.5129], ["N", 0.5, 0.5, 0.5129], ["N", 0.6667, 0.8333, 0.5129], ["N", 0.5, 0.0, 0.5129], ["N", 0.6667, 0.3333, 0.5129], ["N", 0.8333, 0.6667, 0.5129], ["N", 0.8333, 0.1667, 0.5129], ["Ga", 0.0, 0.5, 0.4724], ["Ga", 0.1667, 0.8333, 0.4724], ["Ga", 0.0, 0.0, 0.4724], ["Ga", 0.1667, 0.3333, 0.4724], ["Ga", 0.3333, 0.6667, 0.4724], ["Ga", 0.3333, 0.1667, 0.4724], ["Ga", 0.5, 0.5, 0.4724], ["Ga", 0.6667, 0.8333, 0.4724], ["Ga", 0.5, 0.0, 0.4724], ["Ga", 0.6667, 0.3333, 0.4724], ["Ga", 0.8333, 0.6667, 0.4724], ["Ga", 0.8333, 0.1667, 0.4724], ["N", 0.1667, 0.6667, 0.4592], ["N", 0.3333, 1.0, 0.4592], ["N", 0.1667, 0.1667, 0.4592], ["N", 0.3333, 0.5, 0.4592], ["N", 0.5, 0.8333, 0.4592], ["N", 0.5, 0.3333, 0.4592], ["N", 0.6667, 0.6667, 0.4592], ["N", 0.8333, 1.0, 0.4592], ["N", 0.6667, 0.1667, 0.4592], ["N", 0.8333, 0.5, 0.4592], ["N", 0.0, 0.8333, 0.4592], ["N", 1.0, 0.3333, 0.4592], ["Ga", 0.1667, 0.6667, 0.4188], ["Ga", 0.3333, 1.0, 0.4188], ["Ga", 0.1667, 0.1667, 0.4188], ["Ga", 0.3333, 0.5, 0.4188], ["Ga", 0.5, 0.8333, 0.4188], ["Ga", 0.5, 0.3333, 0.4188], ["Ga", 0.6667, 0.6667, 0.4188], ["Ga", 0.8333, 1.0, 0.4188], ["Ga", 0.6667, 0.1667, 0.4188], ["Ga", 0.8333, 0.5, 0.4188], ["Ga", 0.0, 0.8333, 0.4188], ["Ga", 1.0, 0.3333, 0.4188], ["N", 0.0, 0.5, 0.4055], ["N", 0.1667, 0.8333, 0.4055], ["N", 0.0, 0.0, 0.4055], ["N", 0.1667, 0.3333, 0.4055], ["N", 0.3333, 0.6667, 0.4055], ["N", 0.3333, 0.1667, 0.4055], ["N", 0.5, 0.5, 0.4055], ["N", 0.6667, 0.8333, 0.4055], ["N", 0.5, 0.0, 0.4055], ["N", 0.6667, 0.3333, 0.4055], ["N", 0.8333, 0.6667, 0.4055], ["N", 0.8333, 0.1667, 0.4055], ["Ga", 0.0, 0.5, 0.3651], ["Ga", 0.1667, 0.8333, 0.3651], ["Ga", 0.0, 0.0, 0.3651], ["Ga", 0.1667, 0.3333, 0.3651], ["Ga", 0.3333, 0.6667, 0.3651], ["Ga", 0.3333, 0.1667, 0.3651], ["Ga", 0.5, 0.5, 0.3651], ["Ga", 0.6667, 0.8333, 0.3651], ["Ga", 0.5, 0.0, 0.3651], ["Ga", 0.6667, 0.3333, 0.3651], ["Ga", 0.8333, 0.6667, 0.3651], ["Ga", 0.8333, 0.1667, 0.3651], ["N", 0.1667, 0.6667, 0.3519], ["N", 0.3333, 1.0, 0.3519], ["N", 0.1667, 0.1667, 0.3519], ["N", 0.3333, 0.5, 0.3519], ["N", 0.5, 0.8333, 0.3519], ["N", 0.5, 0.3333, 0.3519], ["N", 0.6667, 0.6667, 0.3519], ["N", 0.8333, 1.0, 0.3519], ["N", 0.6667, 0.1667, 0.3519], ["N", 0.8333, 0.5, 0.3519], ["N", 0.0, 0.8333, 0.3519], ["N", 1.0, 0.3333, 0.3519], ["H", 0.3333, 1.0, 0.3308], ["H", 0.1667, 0.1667, 0.3308], ["H", 0.3333, 0.5, 0.3308], ["H", 0.5, 0.8333, 0.3308], ["H", 0.6667, 0.6667, 0.3308], ["H", 0.6667, 0.1667, 0.3308], ["H", 0.8333, 0.5, 0.3308], ["H", 0.0, 0.8333, 0.3308], ["H", 1.0, 0.3333, 0.3308], ["Ga", 0.9962, 0.5003, 0.0002], ["Ga", 0.1668, 0.8321, 0.0002], ["Ga", 0.9996, 0.004, 0.9996], ["Ga", 0.1609, 0.3267, 0.0003], ["Ga", 0.3264, 0.6649, 0.9996], ["Ga", 0.3315, 0.1663, 0.9996], ["Ga", 0.4982, 0.4975, 0.0012], ["Ga", 0.6627, 0.8342, 0.0003], ["Ga", 0.4932, 0.9977, 0.0001], ["Ga", 0.6652, 0.3261, 0.9992], ["Ga", 0.8259, 0.6627, 0.9987], ["Ga", 0.8278, 0.1606, 0.0024], ["N", 0.1629, 0.6643, 0.014], ["N", 0.3306, 0.0, 0.0137], ["N", 0.1675, 0.1655, 0.0146], ["N", 0.3287, 0.4986, 0.012], ["N", 0.4923, 0.828, 0.0133], ["N", 0.5018, 0.332, 0.0129], ["N", 0.6661, 0.6691, 0.0129], ["N", 0.8316, 0.9974, 0.0142], ["N", 0.6617, 0.1616, 0.0146], ["N", 0.8283, 0.5, 0.0124], ["N", 0.9951, 0.8301, 0.0106], ["N", 0.9942, 0.3314, 0.0129], ["Ga", 0.1667, 0.6666, 0.0538], ["Ga", 0.3336, 0.0006, 0.0536], ["Ga", 0.1674, 0.1665, 0.0539], ["Ga", 0.3325, 0.5002, 0.0532], ["Ga", 0.4988, 0.8327, 0.0535], ["Ga", 0.5004, 0.3325, 0.0533], ["Ga", 0.6673, 0.6676, 0.0535], ["Ga", 0.8335, 0.9996, 0.054], ["Ga", 0.6656, 0.1661, 0.0541], ["Ga", 0.8324, 0.5, 0.0532], ["Ga", 0.9993, 0.833, 0.0527], ["Ga", 0.9995, 0.3333, 0.0536], ["N", 0.0, 0.5, 0.0669], ["N", 0.1667, 0.8333, 0.0669], ["N", 0.0, 0.0, 0.0669], ["N", 0.1667, 0.3333, 0.0669], ["N", 0.3333, 0.6667, 0.0669], ["N", 0.3333, 0.1667, 0.0669], ["N", 0.5, 0.5, 0.0669], ["N", 0.6667, 0.8333, 0.0669], ["N", 0.5, 0.0, 0.0669], ["N", 0.6667, 0.3333, 0.0669], ["N", 0.8333, 0.6667, 0.0669], ["N", 0.8333, 0.1667, 0.0669], ["Ga", 0.0, 0.5, 0.1073], ["Ga", 0.1667, 0.8333, 0.1073], ["Ga", 0.0, 0.0, 0.1073], ["Ga", 0.1667, 0.3333, 0.1073], ["Ga", 0.3333, 0.6667, 0.1073], ["Ga", 0.3333, 0.1667, 0.1073], ["Ga", 0.5, 0.5, 0.1073], ["Ga", 0.6667, 0.8333, 0.1073], ["Ga", 0.5, 0.0, 0.1073], ["Ga", 0.6667, 0.3333, 0.1073], ["Ga", 0.8333, 0.6667, 0.1073], ["Ga", 0.8333, 0.1667, 0.1073], ["N", 0.1667, 0.6667, 0.1206], ["N", 0.3333, 1.0, 0.1206], ["N", 0.1667, 0.1667, 0.1206], ["N", 0.3333, 0.5, 0.1206], ["N", 0.5, 0.8333, 0.1206], ["N", 0.5, 0.3333, 0.1206], ["N", 0.6667, 0.6667, 0.1206], ["N", 0.8333, 1.0, 0.1206], ["N", 0.6667, 0.1667, 0.1206], ["N", 0.8333, 0.5, 0.1206], ["N", 0.0, 0.8333, 0.1206], ["N", 1.0, 0.3333, 0.1206], ["Ga", 0.1667, 0.6667, 0.161], ["Ga", 0.3333, 1.0, 0.161], ["Ga", 0.1667, 0.1667, 0.161], ["Ga", 0.3333, 0.5, 0.161], ["Ga", 0.5, 0.8333, 0.161], ["Ga", 0.5, 0.3333, 0.161], ["Ga", 0.6667, 0.6667, 0.161], ["Ga", 0.8333, 1.0, 0.161], ["Ga", 0.6667, 0.1667, 0.161], ["Ga", 0.8333, 0.5, 0.161], ["Ga", 0.0, 0.8333, 0.161], ["Ga", 1.0, 0.3333, 0.161], ["N", 0.0, 0.5, 0.1742], ["N", 0.1667, 0.8333, 0.1742], ["N", 0.0, 0.0, 0.1742], ["N", 0.1667, 0.3333, 0.1742], ["N", 0.3333, 0.6667, 0.1742], ["N", 0.3333, 0.1667, 0.1742], ["N", 0.5, 0.5, 0.1742], ["N", 0.6667, 0.8333, 0.1742], ["N", 0.5, 0.0, 0.1742], ["N", 0.6667, 0.3333, 0.1742], ["N", 0.8333, 0.6667, 0.1742], ["N", 0.8333, 0.1667, 0.1742], ["Ga", 0.0, 0.5, 0.2147], ["Ga", 0.1667, 0.8333, 0.2147], ["Ga", 0.0, 0.0, 0.2147], ["Ga", 0.1667, 0.3333, 0.2147], ["Ga", 0.3333, 0.6667, 0.2147], ["Ga", 0.3333, 0.1667, 0.2147], ["Ga", 0.5, 0.5, 0.2147], ["Ga", 0.6667, 0.8333, 0.2147], ["Ga", 0.5, 0.0, 0.2147], ["Ga", 0.6667, 0.3333, 0.2147], ["Ga", 0.8333, 0.6667, 0.2147], ["Ga", 0.8333, 0.1667, 0.2147], ["N", 0.1667, 0.6667, 0.2279], ["N", 0.3333, 1.0, 0.2279], ["N", 0.1667, 0.1667, 0.2279], ["N", 0.3333, 0.5, 0.2279], ["N", 0.5, 0.8333, 0.2279], ["N", 0.5, 0.3333, 0.2279], ["N", 0.6667, 0.6667, 0.2279], ["N", 0.8333, 1.0, 0.2279], ["N", 0.6667, 0.1667, 0.2279], ["N", 0.8333, 0.5, 0.2279], ["N", 0.0, 0.8333, 0.2279], ["N", 1.0, 0.3333, 0.2279], ["H", 0.3333, 1.0, 0.249], ["H", 0.1667, 0.1667, 0.249], ["H", 0.3333, 0.5, 0.249], ["H", 0.5, 0.8333, 0.249], ["H", 0.6667, 0.6667, 0.249], ["H", 0.6667, 0.1667, 0.249], ["H", 0.8333, 0.5, 0.249], ["H", 0.0, 0.8333, 0.249], ["H", 1.0, 0.3333, 0.249], ["O", 0.5155, 0.837, 0.6506], ["O", 0.2346, 0.1224, 0.6575], ["O", 0.298, 0.4672, 0.7439], ["B", 0.1031, 0.5744, 0.6978], ["B", 0.7368, 0.4353, 0.7379], ["O", 0.2781, 0.7951, 0.9204], ["B", 0.4996, 0.6264, 0.9099], ["B", 0.4098, 0.4501, 0.7379], ["O", 0.4006, 0.9209, 0.6981], ["O", 0.9954, 0.9576, 0.6153], ["B", 0.7899, 0.2617, 0.9529], ["O", 0.5847, 0.6672, 0.6411], ["B", 0.7265, 0.4267, 0.8987], ["O", 0.4451, 0.3698, 0.7534], ["B", 0.3137, 0.2538, 0.6726], ["O", 0.7514, 0.204, 0.849], ["B", 0.9279, 0.0218, 0.7688], ["O", 0.9396, 0.1484, 0.7729], ["B", 0.6483, 0.9917, 0.9612], ["O", 0.7695, 0.6319, 0.9556], ["O", 0.3762, 0.141, 0.9148], ["O", 0.5158, 0.6712, 0.8835], ["O", 0.0182, 0.0457, 0.9633], ["B", 0.559, 0.3395, 0.6587], ["O", 0.136, 0.4946, 0.9269], ["B", 0.4155, 0.3064, 0.7784], ["O", 0.3242, 0.6509, 0.8569], ["O", 0.8731, 0.4216, 0.6557], ["B", 0.4614, 0.0375, 0.8662], ["O", 0.0914, 0.1333, 0.8208], ["O", 0.5338, 0.7937, 0.7959], ["O", 0.8299, 0.9873, 0.656], ["O", 0.1392, 0.9855, 0.7458], ["O", 0.0097, 0.9571, 0.675], ["O", 0.9903, 0.5662, 0.7961], ["B", 0.8486, 0.6456, 0.9306], ["O", 0.1961, 0.9202, 0.683], ["B", 0.1207, 0.2487, 0.6985], ["O", 0.5292, 0.3184, 0.7927], ["O", 0.5257, 0.9902, 0.9628], ["O", 0.1679, 0.792, 0.7356], ["O", 0.2946, 0.6766, 0.9585], ["O", 0.0633, 0.5021, 0.6229], ["O", 0.1928, 0.5721, 0.717], ["O", 0.0111, 0.5288, 0.9632], ["O", 0.6671, 0.6201, 0.6834], ["B", 0.5963, 0.8681, 0.8192], ["O", 0.1477, 0.8701, 0.8918], ["B", 0.8929, 0.2327, 0.7629], ["O", 0.7798, 0.3562, 0.6107], ["O", 0.4689, 0.5641, 0.8082], ["O", 0.4554, 0.2825, 0.6773], ["B", 0.0074, 0.7982, 0.8966], ["B", 0.9458, 0.789, 0.847], ["O", 0.7153, 0.3152, 0.9632], ["B", 0.5963, 0.7936, 0.6386], ["O", 0.9593, 0.9124, 0.839], ["B", 0.4105, 0.4456, 0.824], ["O", 0.8633, 0.7064, 0.6167], ["B", 0.6565, 0.0835, 0.8363], ["B", 0.994, 0.997, 0.8164], ["O", 0.0099, 0.1719, 0.6809], ["B", 0.0003, 0.906, 0.738], ["O", 0.9153, 0.9603, 0.7435], ["B", 0.2488, 0.6452, 0.8336], ["B", 0.6259, 0.5901, 0.9478], ["O", 0.9314, 0.9478, 0.7915], ["O", 0.3127, 0.6352, 0.6156], ["O", 0.3737, 0.9221, 0.8804], ["B", 0.9536, 0.0411, 0.6706], ["B", 0.0429, 0.7303, 0.7216], ["B", 0.1157, 0.1718, 0.953], ["B", 0.258, 0.7794, 0.9483], ["B", 0.7598, 0.3505, 0.6384], ["O", 0.1124, 0.824, 0.6169], ["O", 0.097, 0.331, 0.7163], ["O", 0.518, 0.5192, 0.9642], ["O", 0.6776, 0.3475, 0.8294], ["B", 0.2123, 0.2405, 0.8119], ["O", 0.2081, 0.8426, 0.9637], ["B", 0.9138, 0.466, 0.777], ["B", 0.5686, 0.3573, 0.8195], ["O", 0.4954, 0.5291, 0.717], ["O", 0.378, 0.5797, 0.924], ["O", 0.598, 0.4654, 0.6452], ["B", 0.4904, 0.2213, 0.8999], ["B", 0.0099, 0.4875, 0.6505], ["O", 0.3664, 0.0161, 0.7405], ["O", 0.2826, 0.2329, 0.7891], ["B", 0.6899, 0.1874, 0.7328], ["O", 0.8634, 0.133, 0.6163], ["O", 0.7078, 0.5232, 0.7235], ["B", 0.4688, 0.9225, 0.6392], ["O", 0.899, 0.3263, 0.9347], ["B", 0.2685, 0.5791, 0.9354], ["O", 0.7755, 0.1303, 0.9625], ["B", 0.2648, 0.8674, 0.8987], ["B", 0.9903, 0.8293, 0.6181], ["B", 0.1495, 0.0028, 0.6712], ["O", 0.8386, 0.4924, 0.7578], ["O", 0.512, 0.1715, 0.8753], ["O", 0.3678, 0.3305, 0.6075], ["O", 0.6918, 0.0091, 0.8188], ["O", 0.5905, 0.3529, 0.9077], ["B", 0.2961, 0.3561, 0.6281], ["O", 0.312, 0.3648, 0.6548], ["B", 0.6163, 0.5849, 0.6574], ["B", 0.4288, 0.6608, 0.8031], ["O", 0.1453, 0.2991, 0.9634], ["B", 0.623, 0.5519, 0.7083], ["O", 0.5276, 0.9996, 0.6164], ["O", 0.814, 0.1981, 0.7398], ["O", 0.2454, 0.2528, 0.6984], ["O", 0.1906, 0.3851, 0.6169], ["B", 0.2249, 0.9318, 0.7409], ["O", 0.5666, 0.8019, 0.8444], ["O", 0.6667, 0.2972, 0.7307], ["O", 0.6324, 0.2754, 0.6509], ["O", 0.6939, 0.8822, 0.6175], ["O", 0.1957, 0.1713, 0.9309], ["O", 0.2973, 0.6386, 0.8079], ["O", 0.129, 0.6496, 0.8371], ["O", 0.9484, 0.6995, 0.8279], ["B", 0.1976, 0.5163, 0.6206], ["O", 0.588, 0.0577, 0.7259], ["O", 0.9195, 0.7545, 0.8746], ["O", 0.3636, 0.1734, 0.9629], ["O", 0.0139, 0.6221, 0.7039], ["O", 0.4992, 0.4059, 0.8355], ["O", 0.3578, 0.9242, 0.6508], ["B", 0.449, 0.9981, 0.7217], ["O", 0.5146, 0.0218, 0.8418], ["O", 0.9553, 0.7714, 0.9233], ["B", 0.3115, 0.1643, 0.9373], ["B", 0.3192, 0.9229, 0.6773], ["O", 0.9284, 0.3504, 0.778], ["O", 0.1086, 0.5357, 0.6706], ["B", 0.7254, 0.313, 0.8526], ["O", 0.8198, 0.5337, 0.9149], ["O", 0.9538, 0.7819, 0.7245], ["B", 0.4645, 0.7081, 0.8616], ["B", 0.0221, 0.6363, 0.8202], ["O", 0.7753, 0.3979, 0.8753], ["O", 0.2695, 0.3629, 0.8269], ["B", 0.0147, 0.4514, 0.9418], ["B", 0.8077, 0.0109, 0.6296], ["O", 0.6149, 0.6296, 0.9216], ["B", 0.1995, 0.4584, 0.7257], ["O", 0.668, 0.8812, 0.9635]]}, "structure_after_r2scan": {"lattice_angstrom": [[9.567, 5.524, 0.0], [-9.567, 5.524, 0.0], [0.0, 0.0, 48.395]], "sites_fractional": [["Ga", 0.9863, 0.4926, 0.5822], ["Ga", 0.1621, 0.8372, 0.5812], ["Ga", 0.9957, 0.9989, 0.5769], ["Ga", 0.1638, 0.3348, 0.5781], ["Ga", 0.3336, 0.6673, 0.5784], ["Ga", 0.3371, 0.1789, 0.5803], ["Ga", 0.4902, 0.484, 0.5788], ["Ga", 0.6663, 0.8347, 0.5805], ["Ga", 0.5038, 0.0024, 0.5799], ["Ga", 0.6828, 0.3344, 0.5779], ["Ga", 0.8346, 0.6715, 0.58], ["Ga", 0.8333, 0.1587, 0.5818], ["N", 0.1609, 0.6655, 0.5688], ["N", 0.3346, 0.0058, 0.569], ["N", 0.1661, 0.1685, 0.567], ["N", 0.3329, 0.4987, 0.5654], ["N", 0.4988, 0.8316, 0.5665], ["N", 0.5117, 0.3307, 0.566], ["N", 0.6583, 0.6601, 0.569], ["N", 0.8282, 0.9935, 0.5645], ["N", 0.6717, 0.1641, 0.5659], ["N", 0.8364, 0.5097, 0.5651], ["N", 0.9992, 0.8349, 0.5643], ["N", 0.9971, 0.3338, 0.5674], ["Ga", 0.1644, 0.6662, 0.5273], ["Ga", 0.3334, 0.0005, 0.5271], ["Ga", 0.1664, 0.1666, 0.5259], ["Ga", 0.3336, 0.5003, 0.5254], ["Ga", 0.5006, 0.8332, 0.5262], ["Ga", 0.5022, 0.333, 0.5257], ["Ga", 0.6662, 0.6664, 0.5271], ["Ga", 0.8322, 0.9994, 0.5254], ["Ga", 0.6678, 0.1659, 0.5261], ["Ga", 0.8347, 0.5023, 0.5256], ["Ga", 0.9998, 0.833, 0.5254], ["Ga", 0.9985, 0.3335, 0.5267], ["N", 0.0, 0.5, 0.5129], ["N", 0.1667, 0.8333, 0.5129], ["N", 0.0, 0.0, 0.5129], ["N", 0.1667, 0.3333, 0.5129], ["N", 0.3333, 0.6667, 0.5129], ["N", 0.3333, 0.1667, 0.5129], ["N", 0.5, 0.5, 0.5129], ["N", 0.6667, 0.8333, 0.5129], ["N", 0.5, 0.0, 0.5129], ["N", 0.6667, 0.3333, 0.5129], ["N", 0.8333, 0.6667, 0.5129], ["N", 0.8333, 0.1667, 0.5129], ["Ga", 0.0, 0.5, 0.4724], ["Ga", 0.1667, 0.8333, 0.4724], ["Ga", 0.0, 0.0, 0.4724], ["Ga", 0.1667, 0.3333, 0.4724], ["Ga", 0.3333, 0.6667, 0.4724], ["Ga", 0.3333, 0.1667, 0.4724], ["Ga", 0.5, 0.5, 0.4724], ["Ga", 0.6667, 0.8333, 0.4724], ["Ga", 0.5, 0.0, 0.4724], ["Ga", 0.6667, 0.3333, 0.4724], ["Ga", 0.8333, 0.6667, 0.4724], ["Ga", 0.8333, 0.1667, 0.4724], ["N", 0.1667, 0.6667, 0.4592], ["N", 0.3333, 1.0, 0.4592], ["N", 0.1667, 0.1667, 0.4592], ["N", 0.3333, 0.5, 0.4592], ["N", 0.5, 0.8333, 0.4592], ["N", 0.5, 0.3333, 0.4592], ["N", 0.6667, 0.6667, 0.4592], ["N", 0.8333, 1.0, 0.4592], ["N", 0.6667, 0.1667, 0.4592], ["N", 0.8333, 0.5, 0.4592], ["N", 0.0, 0.8333, 0.4592], ["N", 1.0, 0.3333, 0.4592], ["Ga", 0.1667, 0.6667, 0.4188], ["Ga", 0.3333, 1.0, 0.4188], ["Ga", 0.1667, 0.1667, 0.4188], ["Ga", 0.3333, 0.5, 0.4188], ["Ga", 0.5, 0.8333, 0.4188], ["Ga", 0.5, 0.3333, 0.4188], ["Ga", 0.6667, 0.6667, 0.4188], ["Ga", 0.8333, 1.0, 0.4188], ["Ga", 0.6667, 0.1667, 0.4188], ["Ga", 0.8333, 0.5, 0.4188], ["Ga", 0.0, 0.8333, 0.4188], ["Ga", 1.0, 0.3333, 0.4188], ["N", 0.0, 0.5, 0.4055], ["N", 0.1667, 0.8333, 0.4055], ["N", 0.0, 0.0, 0.4055], ["N", 0.1667, 0.3333, 0.4055], ["N", 0.3333, 0.6667, 0.4055], ["N", 0.3333, 0.1667, 0.4055], ["N", 0.5, 0.5, 0.4055], ["N", 0.6667, 0.8333, 0.4055], ["N", 0.5, 0.0, 0.4055], ["N", 0.6667, 0.3333, 0.4055], ["N", 0.8333, 0.6667, 0.4055], ["N", 0.8333, 0.1667, 0.4055], ["Ga", 0.0, 0.5, 0.3651], ["Ga", 0.1667, 0.8333, 0.3651], ["Ga", 0.0, 0.0, 0.3651], ["Ga", 0.1667, 0.3333, 0.3651], ["Ga", 0.3333, 0.6667, 0.3651], ["Ga", 0.3333, 0.1667, 0.3651], ["Ga", 0.5, 0.5, 0.3651], ["Ga", 0.6667, 0.8333, 0.3651], ["Ga", 0.5, 0.0, 0.3651], ["Ga", 0.6667, 0.3333, 0.3651], ["Ga", 0.8333, 0.6667, 0.3651], ["Ga", 0.8333, 0.1667, 0.3651], ["N", 0.1667, 0.6667, 0.3519], ["N", 0.3333, 1.0, 0.3519], ["N", 0.1667, 0.1667, 0.3519], ["N", 0.3333, 0.5, 0.3519], ["N", 0.5, 0.8333, 0.3519], ["N", 0.5, 0.3333, 0.3519], ["N", 0.6667, 0.6667, 0.3519], ["N", 0.8333, 1.0, 0.3519], ["N", 0.6667, 0.1667, 0.3519], ["N", 0.8333, 0.5, 0.3519], ["N", 0.0, 0.8333, 0.3519], ["N", 1.0, 0.3333, 0.3519], ["H", 0.3333, 1.0, 0.3308], ["H", 0.1667, 0.1667, 0.3308], ["H", 0.3333, 0.5, 0.3308], ["H", 0.5, 0.8333, 0.3308], ["H", 0.6667, 0.6667, 0.3308], ["H", 0.6667, 0.1667, 0.3308], ["H", 0.8333, 0.5, 0.3308], ["H", 0.0, 0.8333, 0.3308], ["H", 1.0, 0.3333, 0.3308], ["Ga", 0.0003, 0.5027, 0.0004], ["Ga", 0.1724, 0.8345, 0.0001], ["Ga", 0.0029, 0.0064, 0.9995], ["Ga", 0.1634, 0.329, 0.0007], ["Ga", 0.3301, 0.6657, 0.9996], ["Ga", 0.3349, 0.1689, 0.9997], ["Ga", 0.5023, 0.4998, 0.0012], ["Ga", 0.6658, 0.8366, 0.0005], ["Ga", 0.4969, 0.9999, 0.0002], ["Ga", 0.67, 0.3288, 0.999], ["Ga", 0.8302, 0.6662, 0.9993], ["Ga", 0.832, 0.1632, 0.0023], ["N", 0.1673, 0.6665, 0.0141], ["N", 0.3349, 0.0033, 0.0137], ["N", 0.1705, 0.1677, 0.0146], ["N", 0.3324, 0.4999, 0.0122], ["N", 0.4951, 0.8301, 0.0134], ["N", 0.5061, 0.3346, 0.0128], ["N", 0.6694, 0.6719, 0.0133], ["N", 0.8349, 0.9998, 0.0143], ["N", 0.6653, 0.1638, 0.0145], ["N", 0.8323, 0.5025, 0.0126], ["N", 0.0007, 0.8334, 0.0106], ["N", 0.9969, 0.3335, 0.0132], ["Ga", 0.1672, 0.6669, 0.0538], ["Ga", 0.3341, 0.001, 0.0536], ["Ga", 0.1676, 0.1667, 0.0539], ["Ga", 0.333, 0.5004, 0.0532], ["Ga", 0.499, 0.8329, 0.0535], ["Ga", 0.501, 0.3328, 0.0532], ["Ga", 0.6676, 0.668, 0.0536], ["Ga", 0.8339, 1.0, 0.054], ["Ga", 0.6659, 0.1663, 0.054], ["Ga", 0.8328, 0.5002, 0.0532], ["Ga", 0.0002, 0.8335, 0.0526], ["Ga", 0.9996, 0.3335, 0.0537], ["N", 0.0, 0.5, 0.0669], ["N", 0.1667, 0.8333, 0.0669], ["N", 0.0, 0.0, 0.0669], ["N", 0.1667, 0.3333, 0.0669], ["N", 0.3333, 0.6667, 0.0669], ["N", 0.3333, 0.1667, 0.0669], ["N", 0.5, 0.5, 0.0669], ["N", 0.6667, 0.8333, 0.0669], ["N", 0.5, 0.0, 0.0669], ["N", 0.6667, 0.3333, 0.0669], ["N", 0.8333, 0.6667, 0.0669], ["N", 0.8333, 0.1667, 0.0669], ["Ga", 0.0, 0.5, 0.1073], ["Ga", 0.1667, 0.8333, 0.1073], ["Ga", 0.0, 0.0, 0.1073], ["Ga", 0.1667, 0.3333, 0.1073], ["Ga", 0.3333, 0.6667, 0.1073], ["Ga", 0.3333, 0.1667, 0.1073], ["Ga", 0.5, 0.5, 0.1073], ["Ga", 0.6667, 0.8333, 0.1073], ["Ga", 0.5, 0.0, 0.1073], ["Ga", 0.6667, 0.3333, 0.1073], ["Ga", 0.8333, 0.6667, 0.1073], ["Ga", 0.8333, 0.1667, 0.1073], ["N", 0.1667, 0.6667, 0.1206], ["N", 0.3333, 1.0, 0.1206], ["N", 0.1667, 0.1667, 0.1206], ["N", 0.3333, 0.5, 0.1206], ["N", 0.5, 0.8333, 0.1206], ["N", 0.5, 0.3333, 0.1206], ["N", 0.6667, 0.6667, 0.1206], ["N", 0.8333, 1.0, 0.1206], ["N", 0.6667, 0.1667, 0.1206], ["N", 0.8333, 0.5, 0.1206], ["N", 0.0, 0.8333, 0.1206], ["N", 1.0, 0.3333, 0.1206], ["Ga", 0.1667, 0.6667, 0.161], ["Ga", 0.3333, 1.0, 0.161], ["Ga", 0.1667, 0.1667, 0.161], ["Ga", 0.3333, 0.5, 0.161], ["Ga", 0.5, 0.8333, 0.161], ["Ga", 0.5, 0.3333, 0.161], ["Ga", 0.6667, 0.6667, 0.161], ["Ga", 0.8333, 1.0, 0.161], ["Ga", 0.6667, 0.1667, 0.161], ["Ga", 0.8333, 0.5, 0.161], ["Ga", 0.0, 0.8333, 0.161], ["Ga", 1.0, 0.3333, 0.161], ["N", 0.0, 0.5, 0.1742], ["N", 0.1667, 0.8333, 0.1742], ["N", 0.0, 0.0, 0.1742], ["N", 0.1667, 0.3333, 0.1742], ["N", 0.3333, 0.6667, 0.1742], ["N", 0.3333, 0.1667, 0.1742], ["N", 0.5, 0.5, 0.1742], ["N", 0.6667, 0.8333, 0.1742], ["N", 0.5, 0.0, 0.1742], ["N", 0.6667, 0.3333, 0.1742], ["N", 0.8333, 0.6667, 0.1742], ["N", 0.8333, 0.1667, 0.1742], ["Ga", 0.0, 0.5, 0.2147], ["Ga", 0.1667, 0.8333, 0.2147], ["Ga", 0.0, 0.0, 0.2147], ["Ga", 0.1667, 0.3333, 0.2147], ["Ga", 0.3333, 0.6667, 0.2147], ["Ga", 0.3333, 0.1667, 0.2147], ["Ga", 0.5, 0.5, 0.2147], ["Ga", 0.6667, 0.8333, 0.2147], ["Ga", 0.5, 0.0, 0.2147], ["Ga", 0.6667, 0.3333, 0.2147], ["Ga", 0.8333, 0.6667, 0.2147], ["Ga", 0.8333, 0.1667, 0.2147], ["N", 0.1667, 0.6667, 0.2279], ["N", 0.3333, 1.0, 0.2279], ["N", 0.1667, 0.1667, 0.2279], ["N", 0.3333, 0.5, 0.2279], ["N", 0.5, 0.8333, 0.2279], ["N", 0.5, 0.3333, 0.2279], ["N", 0.6667, 0.6667, 0.2279], ["N", 0.8333, 1.0, 0.2279], ["N", 0.6667, 0.1667, 0.2279], ["N", 0.8333, 0.5, 0.2279], ["N", 0.0, 0.8333, 0.2279], ["N", 1.0, 0.3333, 0.2279], ["H", 0.3333, 1.0, 0.249], ["H", 0.1667, 0.1667, 0.249], ["H", 0.3333, 0.5, 0.249], ["H", 0.5, 0.8333, 0.249], ["H", 0.6667, 0.6667, 0.249], ["H", 0.6667, 0.1667, 0.249], ["H", 0.8333, 0.5, 0.249], ["H", 0.0, 0.8333, 0.249], ["H", 1.0, 0.3333, 0.249], ["O", 0.549, 0.8577, 0.652], ["O", 0.2359, 0.1265, 0.6551], ["O", 0.3211, 0.4804, 0.7377], ["B", 0.0922, 0.5698, 0.7023], ["B", 0.7875, 0.4662, 0.7475], ["O", 0.3149, 0.8148, 0.9215], ["B", 0.5284, 0.6628, 0.9114], ["B", 0.4211, 0.442, 0.7349], ["O", 0.4629, 0.9833, 0.6959], ["O", 0.9692, 0.9586, 0.6149], ["B", 0.8023, 0.2699, 0.9526], ["O", 0.6456, 0.7142, 0.6579], ["B", 0.7458, 0.4682, 0.8992], ["O", 0.4259, 0.3454, 0.7515], ["B", 0.324, 0.2542, 0.6713], ["O", 0.786, 0.2621, 0.8529], ["B", 0.9885, 0.0612, 0.7779], ["O", 0.0096, 0.1933, 0.7801], ["B", 0.6566, 0.998, 0.9612], ["O", 0.7824, 0.646, 0.958], ["O", 0.3945, 0.1829, 0.9147], ["O", 0.5673, 0.74, 0.8882], ["O", 0.0188, 0.0505, 0.9634], ["B", 0.5683, 0.3555, 0.6548], ["O", 0.1521, 0.5028, 0.9266], ["B", 0.4288, 0.3135, 0.7783], ["O", 0.3824, 0.7136, 0.8593], ["O", 0.8754, 0.4312, 0.655], ["B", 0.4955, 0.0789, 0.8694], ["O", 0.1476, 0.1847, 0.8305], ["O", 0.5892, 0.8656, 0.7986], ["O", 0.8618, 0.9967, 0.6555], ["O", 0.1845, 0.01, 0.75], ["O", 0.0258, 0.9248, 0.667], ["O", 0.0329, 0.5831, 0.807], ["B", 0.8708, 0.6685, 0.934], ["O", 0.2384, 0.9444, 0.6818], ["B", 0.1318, 0.2197, 0.7024], ["O", 0.5573, 0.3547, 0.79], ["O", 0.5342, 0.997, 0.9629], ["O", 0.2063, 0.8206, 0.7331], ["O", 0.313, 0.6814, 0.9586], ["O", 0.0793, 0.5149, 0.6266], ["O", 0.1557, 0.5405, 0.7229], ["O", 0.0285, 0.5332, 0.9636], ["O", 0.7217, 0.5977, 0.6888], ["B", 0.6538, 0.9282, 0.8225], ["O", 0.1832, 0.9066, 0.8994], ["B", 0.9367, 0.2586, 0.7733], ["O", 0.8126, 0.3655, 0.6077], ["O", 0.5126, 0.6283, 0.8054], ["O", 0.4655, 0.2786, 0.6724], ["B", 0.0423, 0.8282, 0.903], ["B", 0.9935, 0.8275, 0.8535], ["O", 0.7287, 0.3238, 0.9633], ["B", 0.637, 0.8133, 0.6437], ["O", 0.0257, 0.9608, 0.8484], ["B", 0.4518, 0.5045, 0.8193], ["O", 0.879, 0.7078, 0.6169], ["B", 0.7012, 0.1355, 0.841], ["B", 0.0555, 0.0463, 0.8261], ["O", 0.0145, 0.1061, 0.6922], ["B", 0.0431, 0.9364, 0.7443], ["O", 0.9638, 0.9905, 0.7534], ["B", 0.307, 0.7149, 0.8368], ["B", 0.6394, 0.6041, 0.9491], ["O", 0.9939, 0.9933, 0.8013], ["O", 0.3254, 0.6396, 0.6166], ["O", 0.4099, 0.9663, 0.8846], ["B", 0.968, 0.0094, 0.6718], ["B", 0.0716, 0.7589, 0.7231], ["B", 0.1147, 0.1772, 0.953], ["B", 0.2841, 0.79, 0.9489], ["B", 0.7768, 0.366, 0.6349], ["O", 0.126, 0.8698, 0.6165], ["O", 0.1048, 0.3098, 0.7171], ["O", 0.5282, 0.5282, 0.9644], ["O", 0.7013, 0.3805, 0.8274], ["B", 0.2534, 0.2808, 0.815], ["O", 0.2287, 0.8478, 0.9644], ["B", 0.9648, 0.4998, 0.785], ["B", 0.6001, 0.4012, 0.8165], ["O", 0.5247, 0.5169, 0.7163], ["O", 0.3954, 0.5947, 0.9214], ["O", 0.6076, 0.4915, 0.6469], ["B", 0.5101, 0.2628, 0.9005], ["B", 0.0159, 0.4937, 0.6531], ["O", 0.4077, 0.0424, 0.7405], ["O", 0.3096, 0.2416, 0.794], ["B", 0.7314, 0.2083, 0.7431], ["O", 0.8901, 0.1254, 0.6144], ["O", 0.7351, 0.5417, 0.7357], ["B", 0.5055, 0.9391, 0.6387], ["O", 0.912, 0.3345, 0.9345], ["B", 0.286, 0.5878, 0.9346], ["O", 0.7842, 0.1365, 0.9622], ["B", 0.3008, 0.8993, 0.9024], ["B", 0.9908, 0.8397, 0.6195], ["B", 0.1711, 0.9989, 0.6672], ["O", 0.8813, 0.529, 0.7688], ["O", 0.5341, 0.2136, 0.876], ["O", 0.3733, 0.3326, 0.6082], ["O", 0.7484, 0.0697, 0.8241], ["O", 0.6115, 0.3922, 0.9091], ["B", 0.3015, 0.3595, 0.6286], ["O", 0.3159, 0.3675, 0.6554], ["B", 0.6579, 0.6022, 0.6648], ["B", 0.4806, 0.732, 0.804], ["O", 0.1427, 0.3037, 0.9639], ["B", 0.6608, 0.5483, 0.714], ["O", 0.5626, 0.004, 0.6144], ["O", 0.8108, 0.1821, 0.7608], ["O", 0.2658, 0.2493, 0.6982], ["O", 0.1975, 0.3905, 0.6175], ["B", 0.2669, 0.9578, 0.7411], ["O", 0.6262, 0.8516, 0.8465], ["O", 0.7447, 0.3355, 0.7375], ["O", 0.6387, 0.2988, 0.6411], ["O", 0.7149, 0.8667, 0.6184], ["O", 0.1967, 0.1806, 0.9311], ["O", 0.3521, 0.7141, 0.8105], ["O", 0.1894, 0.722, 0.8419], ["O", 0.9896, 0.7399, 0.8331], ["B", 0.2082, 0.5233, 0.6226], ["O", 0.6349, 0.0962, 0.7287], ["O", 0.9594, 0.7818, 0.8804], ["O", 0.3656, 0.1842, 0.963], ["O", 0.0238, 0.6421, 0.7071], ["O", 0.54, 0.4636, 0.8309], ["O", 0.3973, 0.9504, 0.6493], ["B", 0.4994, 0.0404, 0.7217], ["O", 0.559, 0.0598, 0.8469], ["O", 0.9826, 0.795, 0.9293], ["B", 0.3184, 0.1848, 0.9372], ["B", 0.3676, 0.961, 0.6762], ["O", 0.9947, 0.3954, 0.7805], ["O", 0.1012, 0.5323, 0.6751], ["B", 0.7505, 0.3648, 0.8523], ["O", 0.8436, 0.5615, 0.9171], ["O", 0.9891, 0.8165, 0.7287], ["B", 0.5218, 0.7685, 0.8643], ["B", 0.069, 0.6811, 0.8268], ["O", 0.7875, 0.4572, 0.8736], ["O", 0.3112, 0.4206, 0.8213], ["B", 0.0306, 0.4574, 0.9419], ["B", 0.8634, 0.9986, 0.6265], ["O", 0.637, 0.6549, 0.9238], ["B", 0.1972, 0.4425, 0.7257], ["O", 0.6751, 0.8868, 0.9638]]}, "definitions": "The barrier for holes is the channel's valence edge less the insulator's, and that for electrons is the insulator's conduction edge less the channel's. By our own rule, the glass's valence edge passes over one filled level for every 20 anions, which in oxides usually puts it 0.2 to 0.7 eV under the highest, and with nitrogen can put it further. Its conduction edge passes over up to as many empty levels that are spread over fewer than ten atoms.", "run_times": ["r²SCAN and HSE06 on the channel's crystal (4 atoms): 11 s on 16 vCPUs (Intel Xeon).", "melt, quench and vibrations of the glass with PET-MAD, 6 runs (130 atoms): 1,594 to 1,760 s each on 4 vCPUs (Intel Xeon).", "r²SCAN relaxation of the glass in the DFT code, 6 runs (130 atoms): 505 to 1,236 s each on 16 vCPUs (AMD EPYC, Intel Xeon).", "levels of the glass in the DFT code, once with HSE06 and twice with dielectric-dependent PBE0, 6 runs (130 atoms): 222 to 370 s each on 16 vCPUs (AMD EPYC, Intel Xeon).", "melt and quench of the insulator on the channel with PET-MAD, 10 runs (317 atoms): 855 to 2,147 s each on 16 vCPUs (AMD EPYC, Intel Xeon).", "r²SCAN relaxation of the stack in the DFT code, 10 runs (407 atoms): 371 to 999 s each on 16 vCPUs (AMD EPYC, Intel Xeon)."]}